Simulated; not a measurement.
{"formula": "LaYMn4Si4", "space_group": "P4/mmm", "property": "magnetocrystalline anisotropy and orbital moments", "method": {"name": "r²SCAN with spin–orbit coupling, in the projected form, by second variation, summed by tetrahedra, without the spins' canting", "program": "dft", "known_error": "On 20 ferromagnetic metals in our tests, given their measured structures and orders, it had the measured easy direction for 16 and the anisotropy constant within a factor of two for 10, but another order can reverse its sign. r²SCAN has no unique form for spins that can tilt. On 60 random magnets with small cells, in the DFT code but with smearing, older PAW data and coarser k-meshes, the spin–orbit part in its multicollinear form, which we trust less, differed from the projected form's by a median of 21%, and had the other sign for 6."}, "notes": ["These values belong to the calculated collinear order, which may well not be the real one, and another order would have others.", "In the calculated order, spins are opposed in all of the Mn–Mn pairs at 2.89 Å and in none at 4.09 Å. The real crystal's pattern can be another.", "The anisotropy is for 0 K, and includes the dipolar energy. We haven't tested the orbital moments against measurements.", "The remaining notes are on the crystal's structure and ground state.", "r²SCAN can give a metal moments that are too large, or that the real one lacks, and can choose the wrong order.", "r²SCAN's large moments on Mn made several metals' volumes over 5% too large in our tests."], "structure": {"cell": {"a": 4.09, "c": 10.56}, "sites": [["La", "1a", 0, 0, 0], ["Y", "1d", 0.5, 0.5, 0.5], ["Mn", "4i", 0, 0.5, 0.2571], ["Si", "2g", 0, 0, 0.3867], ["Si", "2h", 0.5, 0.5, 0.1218]], "relaxed_in": "r²SCAN", "starting_structure": "a calculated one from the Materials Project"}, "values": {"anisotropy_constant_MJ_per_m3": 0.38, "anisotropy_energy_meV_per_magnetic_atom": 0.1, "easy_axis": "c", "direction_is_clear_of_the_k_point_error": true, "orbital_moments_μB": {"spins along c": {"Mn": 0.006}, "spins along a": {"Mn": 0.012}}}, "ground_state": {"method": "r²SCAN", "program": "dft", "energy_above_hull_meV_per_atom": 4, "magnetic_order": "antiferromagnetic"}, "notes_on_the_results": {"notes": ["Spin–orbit coupling is added to the collinear state by second variation. In r²SCAN the spin moments within atomic spheres are Mn ±3.39 μB.", "The easy axis is c. Spins at right angles to it, along a, cost 0.104 meV per magnetic atom more, so K = 0.377 MJ/m³, to within about 0.021 from the k-points and how they are summed.", "In meV per magnetic atom, the energy along a less that along c is made of +0.062 from spin–orbit coupling in second variation with smearing, −0.012 from removing the smearing and +0.053 from the dipolar fields between the atoms (without a sample's shape). Half the change in each element's spin–orbit energy is La +0.027, Y +0.011, Mn +0.021, Si +0.002. That splits what two elements cause together equally between them, and would add up to the first part if second order were exact.", "Orbital moments are means over a site's atoms, projected on orthogonalised (Löwdin) atomic orbitals, in second variation, and positive where parallel to the atom's spin.", "The dipolar part is summed over the spin density of the run without spin–orbit coupling. It leaves out each atom's field on itself, taking an atom to be all the points that lie nearest to it. With touching spheres as the atoms, it would be +0.051 meV per magnetic atom, in place of +0.053.", "In its projected form, r²SCAN sees the spin density only along the direction that is being tested, so a tilt of the spins away from that direction has no exchange field. Symmetry lets the spins cant when they lie along some of these directions. The projected form leaves out the energy of that canting, which can exceed the whole anisotropy, and reverse its sign.", "The finest k-mesh has 1,296 points. The directions' energies are summed on it by tetrahedra, which have no smearing but converge more slowly with the k-mesh. The density, the spin and orbital moments and the elements' shares have a Gaussian smearing of 0.1 eV. The PAW data and the cutoff, of 528 eV, are the defaults of the DFT code."]}, "run_times": {"this_property": ["r²SCAN single point (20 atoms, 162 k-points, spin-polarised): 39 s on 8 vCPUs (Intel Xeon).", "NumPy and SciPy, dipolar sum over the spin density: 15 s on 8 vCPUs (Intel Xeon).", "r²SCAN single point with force-theorem magnetic anisotropy, continued from the converged state, 2 runs (20 atoms, 162 k-points, spin-polarised): 1.9 min and 6.2 min (1,296-point k-mesh for the non-self-consistent bands) on 8 vCPUs (Intel Xeon).", "Together these used 72 vCPU-minutes."]}}